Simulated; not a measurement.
{"formula": "NpNi2", "space_group": "Fd-3m", "property": "magnetic ground state among collinear orders", "method": {"name": "r²SCAN", "program": "dft", "known_error": "On compounds of Ce, Yb and the actinides in our tests, it told rightly whether a magnet has a net moment or is an antiferromagnet in 29 of 41, and gave moments to 30 of 43 that have no magnetic order."}, "notes": ["The moments are spins alone, and a site's is that within a sphere whose radius is about 0.4 of its atom's shortest bond.", "The values with spin–orbit coupling rest on a further run, with no atom moved and the spins started along c. All the others leave it out.", "A partly filled 5f shell has several states in r²SCAN, and a calculation can end in one that is up to 0.1 eV per atom above the lowest, with another gap and another ranking of the magnetic orders. In our tests, r²SCAN's volumes for metals with moments on uranium, plutonium or americium ran from 6% too small to 15% too large.", "The moments on neptunium are the spins alone, without the orbital moment, which opposes the spin and is usually as large or larger. The real moments on neptunium, and their order, may be quite different, and in many such metals they vanish.", "The fillings of the 5f orbitals in these states weren't compared, so some of the difference between them may not be a coupling of the spins.", "DFT can miss strong correlation in the 5f bands of neptunium, so the real states at the Fermi level may be quite different.", "r²SCAN can give a metal moments that are too large, or that the real one lacks, and can choose the wrong order."], "caution": "Some of these results are doubtful; see the notes after them.", "structure": {"origin_choice": 2, "cell": {"a": 7.096}, "sites": [["Np", "8a", 0.125, 0.125, 0.125], ["Ni", "16d", 0.5, 0.5, 0.5]], "relaxed_in": "r²SCAN", "starting_structure": "a measured one from the Crystallography Open Database"}, "values": {"magnetic_order": "antiferromagnetic", "kind_of_order_is_decided_in_this_method": true, "net_moment_μB_per_formula_unit": 0.0, "site_moments_μB": {"Np": [3.41, -3.41]}, "with_spin_orbit": {"sizes_of_spin_moments_μB": {"Np": 3.19}}, "without_it_on_the_same_k_points": {"sizes_of_spin_moments_μB": {"Np": 3.41}}, "list_of_orders_from_another_structure_or_filling": [{"order": "the ground state's order (spins opposed in half of the Np–Np pairs at 3.06 Å)", "energy_meV_per_magnetic_atom": -362}, {"order": "spins opposed in 3/4 of the Np–Np pairs at 3.06 Å", "energy_meV_per_magnetic_atom": -215}, {"order": "spins opposed in 1/4 of the Np–Np pairs at 3.06 Å", "energy_meV_per_magnetic_atom": -198}, {"order": "spins opposed in all of the Np–Np pairs at 3.06 Å", "energy_meV_per_magnetic_atom": -18.0}, {"order": "parallel spins", "energy_meV_per_magnetic_atom": 0}]}, "measured": ["The measured magnetic order of its Np atoms is ferromagnetic, down to 4 K, by magnetisation and neutron diffraction (Aldred et al., Physical Review B, 1975).", "The measured ordered moment of its Np atoms is 1.2 μB, at a low temperature (Aldred et al., Physical Review B, 1975). In Np the orbital moment opposes the spin and is often the larger, so the measured moment can't be compared with a calculated spin, and any nearness of the two is chance.", "A real order can be non-collinear, or repeat over a longer distance than any of the few arrangements that are calculated.", "An ordered moment that is measured by neutrons includes the orbital part, and in an antiferromagnet is lowered by zero-point fluctuations of the spins, while a calculated one is the spin within a sphere.", "Measured: saturation moment per atom 0.367 μB (Laves phase, polycrystal, 5 K, extrapolated to saturation).", "Measured: saturation moment per atom 0.4 μB."], "ground_state": {"method": "r²SCAN", "program": "dft", "energy_above_hull_meV_per_atom": 0}, "notes_on_the_results": {"notes": ["By their coarse meshes of k-points, the list's energies can be several meV off.", "Spins are opposed in half of the Np–Np pairs at 3.07 Å. The spins form alternating (110) layers, 2.5 Å apart.", "This is the lowest state found from five collinear starts. The list's distances and energies, per Np, are from rougher runs with fewer k-points, on the structure to which parallel spins first relaxed. With the two compared states relaxed and with the full k-points, this state lies 59 meV per Np below parallel spins.", "Parallel spins gain 308 meV per Np by a distortion that changes the crystal's symmetry, to which an opposed order led, and the comparison allows for that. Much of that gain may come from another filling of the f orbitals, and not from the atoms' moves.", "In its magnetic order, a distortion strains the crystal by up to 1.2% and shifts atoms by up to 0.02 Å, which is averaged out in the structure that is given.", "The list is from before parallel spins gained 308 meV per Np, so its differences hold much of that gain, and aren't couplings of the spins."]}}